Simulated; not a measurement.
{"formula": "Mn3(PO4)2", "space_group": "P2_1/c", "property": "band gap and magnetic moments under pressure", "method": {"name": "r²SCAN+U (U = 1.7 eV on Mn), from cells of slightly less and more volume with the shape and atoms relaxed, at 0 K", "program": "dft", "known_error": "In our tests of r²SCAN on nine mostly stiff crystals without moments, the gap's dE/d ln V was on average 1.0 eV from the measured one and its dE/dP 7 meV per GPa, though a soft crystal's error per GPa can be many times that, and those tests say nothing of a magnet's slopes."}, "notes": ["The remaining notes are on the crystal's structure and ground state.", "In our tests on oxides of divalent Mn or Ni, the gap in r²SCAN with a U was mostly too narrow, by up to 1.8 eV.", "r²SCAN+U can choose the wrong magnetic order, or give one to a crystal that really has none."], "caution": "The crystal's structure or ground state is in some doubt; see the notes after the results.", "values": {"gap_slope_with_pressure_meV_per_GPa": -31.6, "gap_slope_with_log_volume_eV": 2.61, "least_direct_gap_slope_with_log_volume_eV": -1.44, "log_moment_slope_with_log_volume": 0.05, "hydrostatic_bulk_modulus_GPa": 82.6}, "structure": {"cell": {"a": 8.793, "b": 11.509, "c": 6.261, "beta": 98.9}, "sites": [["Mn", "4e", 0.0581, 0.115, 0.1514], ["Mn", "4e", 0.2744, 0.0747, 0.6686], ["Mn", "4e", 0.3656, 0.6944, 0.6261], ["P", "4e", 0.0875, 0.6393, 0.888], ["P", "4e", 0.3929, 0.086, 0.1922], ["O", "4e", 0.0646, 0.205, 0.604], ["O", "4e", 0.0722, 0.5678, 0.6765], ["O", "4e", 0.1251, 0.567, 0.0952], ["O", "4e", 0.2186, 0.7272, 0.8745], ["O", "4e", 0.2711, 0.0819, 0.9874], ["O", "4e", 0.2992, 0.1243, 0.3678], ["O", "4e", 0.4677, 0.5348, 0.7413], ["O", "4e", 0.4819, 0.6766, 0.3321]], "relaxed_in": "r²SCAN+U (U = 1.7 eV on Mn)", "starting_structure": "a calculated one from the Materials Project"}, "ground_state": {"method": "r²SCAN+U", "program": "dft", "energy_above_hull_meV_per_atom": 0, "band_gap_eV": 3.21, "magnetic_order": "ferrimagnetic", "kind_of_order_is_decided_in_this_method": false}, "notes_on_the_results": {"notes": ["With 2% less and more volume (steps of 0.02 in ln V), and the shape and atoms relaxed, in the same magnetic order, the pressure changes by +1.72 and −1.58 GPa, which is a bulk modulus of 82.6 GPa. Each 1% of volume changes a by 0.39%, b by 0.38% and c by 0.23%, and the angles too.", "The r²SCAN+U gap changes by −55 meV when squeezed and by +50 meV when stretched, so dE/d ln V is 2.61 eV and dE/dP is −31.6 meV per GPa.", "The least direct gap changes by +29 meV when squeezed and by −29 meV when stretched, so its dE/d ln V is −1.44 eV and its dE/dP is 17.4 meV per GPa.", "The integral of the spin density's size, which is 1.14 μB per atom, changes by −0.09% when squeezed and by +0.09% when stretched, so d ln m/d ln V is 0.05. The net moment doesn't change.", "The remaining notes are on the crystal's structure and ground state.", "The magnetic order is undecided, since the lowest states are too close to rank with confidence.", "The gap depends on the order: in r²SCAN+U and on the same k-points, another state, with opposed spins and no net moment, has a gap that is 0.22 eV wider."]}, "run_times": {"this_property": ["r²SCAN+U relaxation in a fixed cell, 9 runs (52 atoms, 72 k-points, spin-polarised): from 87 s (3 steps) to 3.4 min (5 steps) on 16 vCPUs (AMD EPYC), summing to 21 min.", "r²SCAN+U single point with band energies, 3 runs (52 atoms, 72 k-points, spin-polarised): from 61 s (bands at 42 k-points) to 98 s (bands at 41 k-points) on 16 vCPUs (AMD EPYC), summing to 4.0 min.", "Together these used 6.7 vCPU-hours."]}}